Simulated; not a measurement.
{"formula": "Sc3RuZn8", "space_group": "R3m", "property": "relaxed structure and formation energy", "method": {"name": "r²SCAN", "program": "dft", "known_error": "On alloys and other crystals with few anions or none in our tests, it missed measured formation enthalpies by 0.05 eV per atom and volumes by 1.5% on average. Its competing phases and elements may have used any of our builds. Put on one zero, their energies agreed within 0.13 meV per atom in nine of ten, but about one magnetic run in fifty ended in another state."}, "notes": ["A learned potential took the relaxation's first steps, and DFT finished it. No distortion of lower symmetry was looked for, except any that an order of spins or orbitals brings, so the crystal may be unstable against one.", "The hull is built from a list of measured and predicted phases of these elements, in the same method. Most of those were relaxed by a learned potential and then loosely by DFT, which in a few left the potential's cell as it was.", "In our tests the cohesive energies of 22 transition metals missed by 0.4 eV per atom on average, and a compound carries its elements' errors in proportion.", "The states at the Fermi level are averaged over about 0.1 eV.", "A label such as Sc1 counts that element's sites, in the structure's order.", "The formation energy is relative to hcp Sc (ferromagnetic in r²SCAN, unlike the real metal; the moments lower that metal by about 40 meV per Sc atom), hcp Ru and hcp Zn.", "Our list of phases has no other structure of this formula, so none was compared."], "structure": {"cell": {"a": 5.059, "c": 25.149}, "sites": [["Sc", "3a", 0, 0, 0], ["Sc", "3a", 0, 0, 0.1261], ["Sc", "3a", 0, 0, 0.516], ["Ru", "3a", 0, 0, 0.6248], ["Zn", "3a", 0, 0, 0.3163], ["Zn", "3a", 0, 0, 0.8172], ["Zn", "9b", 0.167, 0.833, 0.9024], ["Zn", "9b", 0.1687, 0.8313, 0.3974]], "relaxed_in": "r²SCAN", "before_relaxation": {"source": "a calculated one from the Alexandria database", "space_group": "R3m", "cell": {"a": 5.115, "c": 25.42}, "sites": [["Sc", "3a", 0, 0, 0], ["Sc", "3a", 0, 0, 0.1263], ["Sc", "3a", 0, 0, 0.5167], ["Ru", "3a", 0, 0, 0.6243], ["Zn", "3a", 0, 0, 0.3164], ["Zn", "3a", 0, 0, 0.8173], ["Zn", "9b", 0.1669, 0.8331, 0.9025], ["Zn", "9b", 0.1686, 0.8314, 0.3978]]}}, "values": {"formation_energy_eV_per_atom": -0.364, "energy_above_hull_meV_per_atom": 28, "cohesive_energy_eV_per_atom": 2.88, "band_gap_eV": 0.0, "states_at_fermi_level_per_eV_per_atom": 0.45, "unenhanced_sommerfeld_coefficient_mJ_per_K2_per_mol_of_atoms": 1.06, "density_g_per_cm3": 6.78, "volume_Å3_per_atom": 15.49, "magnetic_order": "none", "dimensions_of_bonding": 3, "is_polar": true, "nearest_neighbours_Å": {"Zn–Zn": 2.49, "Sc–Ru": 2.74, "Sc–Zn": 2.86}, "neighbours": {"Sc1": "12 Zn (3 at 2.86, 3 at 2.95 and 6 at 3.00 Å), 3 Ru at 3.10 Å and 1 Sc at 3.17 Å", "Sc2": "12 Zn (6 at 2.97, 3 at 2.98 and 3 at 3.12 Å) and 4 Sc (1 at 3.17 and 3 at 3.25 Å)", "Sc3": "1 Ru at 2.74 Å, 12 Zn (6 at 2.86, 3 at 3.03 and 3 at 3.33 Å) and 3 Sc at 3.25 Å", "Ru": "4 Sc (1 at 2.74 and 3 at 3.10 Å) and 12 Zn (6 at 2.89, 3 at 2.99 and 3 at 3.03 Å)", "Zn1": "6 Zn (3 at 2.49 and 3 at 2.52 Å), 3 Sc at 2.95 Å and 3 Ru at 2.99 Å [icosahedron]", "Zn2": "6 Zn (3 at 2.60 and 3 at 2.61 Å) and 6 Sc (3 at 2.98 and 3 at 3.03 Å) [icosahedron]", "Zn3": "6 Zn at 2.49 to 2.60 Å, 4 Sc (3 at 2.86 and 1 at 3.12 Å) and 2 Ru at 2.89 Å [icosahedron]", "Zn4": "6 Zn at 2.50 to 2.61 Å, 5 Sc (2 at 2.97, 2 at 3.00 and 1 at 3.33 Å) and 1 Ru at 3.03 Å [icosahedron]"}, "lowest_mixture_of_other_formulas": [{"formula": "ScZn3", "space_group": "Pnma", "share_of_atoms": 0.444, "formation_energy_eV_per_atom": -0.359, "structure_is_by_analogy": true}, {"formula": "Sc2RuZn4", "space_group": "P4/nmm", "share_of_atoms": 0.389, "formation_energy_eV_per_atom": -0.442, "structure_is_by_analogy": true}, {"formula": "ScRuZn4", "space_group": "F-43m", "share_of_atoms": 0.167, "formation_energy_eV_per_atom": -0.362, "structure_is_from": "Alexandria"}], "energy_above_that_mixture_meV_per_atom": 28}, "notes_on_the_results": {"notes": ["No lower state came from starting with parallel or opposed spins. The first, coarse run had moments, which died in the relaxation."]}, "run_times": {"relaxation_and_ground_state": ["The learned potential PET-MAD, first guess at the structure, which DFT may not use (12 atoms): 9 s on 4 vCPUs (AMD EPYC).", "r²SCAN single point, 7 runs (12 atoms): from 10 s (196 k-points, light settings) to 30 s (196 k-points, spin-polarised, light settings) on 4 vCPUs (AMD EPYC), summing to 2.5 min.", "r²SCAN single point, 3 runs (24 atoms, spin-polarised, light settings): from 19 s (98 k-points) to 52 s (128 k-points) on 16 vCPUs (AMD EPYC), summing to 2.0 min.", "r²SCAN relaxation, 2 runs (12 atoms, 242 k-points, spin-polarised, 5 steps): 19 to 22 s each on 16 vCPUs (AMD EPYC).", "r²SCAN single point with band energies (12 atoms, 256 k-points, bands at 150 k-points): 16 s on 16 vCPUs (AMD EPYC).", "Together these used 58 vCPU-minutes."]}}